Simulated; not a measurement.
{"formula": "ScPd2Ga2Sn", "space_group": "P-3m1", "property": "relaxed structure and formation energy", "method": {"name": "r²SCAN", "program": "dft", "known_error": "On alloys and other crystals with few anions or none in our tests, it missed measured formation enthalpies by 0.05 eV per atom and volumes by 1.5% on average. Its competing phases and elements may have used any of our builds. Put on one zero, their energies agreed within 0.13 meV per atom in nine of ten, but about one magnetic run in fifty ended in another state."}, "notes": ["A learned potential took the relaxation's first steps, and DFT finished it. No distortion of lower symmetry was looked for, except any that an order of spins or orbitals brings, so the crystal may be unstable against one.", "The values with spin–orbit coupling rest on a further run, with no atom moved. All the others leave it out.", "The hull is built from a list of measured and predicted phases of these elements, in the same method. Most of those were relaxed by a learned potential and then loosely by DFT, which in a few left the potential's cell as it was.", "In our tests the cohesive energies of 22 transition metals missed by 0.4 eV per atom on average, and a compound carries its elements' errors in proportion.", "The states at the Fermi level are averaged over about 0.1 eV.", "Our list of phases has no other structure of this formula, so none was compared.", "r²SCAN puts grey tin, the reference for Sn, about 0.1 eV per atom too far below white tin, the metal (against the real difference in Mehl et al., arXiv:2010.07168). So a metal's formation energy can be about 0.1 eV too high for each Sn atom, as our fit to measured intermetallics also finds, with a wide scatter. That changes its energy above the hull only where elemental Sn is a competing phase."], "values": {"formation_energy_eV_per_atom": -0.586, "energy_above_hull_meV_per_atom": 117, "cohesive_energy_eV_per_atom": 4.11, "band_gap_eV": 0.0, "states_at_fermi_level_per_eV_per_atom": 0.45, "unenhanced_sommerfeld_coefficient_mJ_per_K2_per_mol_of_atoms": 1.05, "density_g_per_cm3": 8.17, "volume_Å3_per_atom": 17.49, "magnetic_order": "none", "formation_energy_with_spin_orbit_eV_per_atom": -0.582, "band_gap_with_spin_orbit_eV": 0.0, "states_at_fermi_level_with_spin_orbit_per_eV_per_atom": 0.45, "dimensions_of_bonding": 3, "is_polar": false, "nearest_neighbours_Å": {"Pd–Ga": 2.59, "Sc–Ga": 2.85, "Pd–Sn": 2.99}, "neighbours": {"Sc": "6 Ga at 2.85 Å, 6 Pd at 2.99 Å and 2 Sn at 3.06 Å", "Pd": "5 Ga (3 at 2.59, 1 at 2.76 and 1 at 3.36 Å), 3 Sc at 2.99 Å and 3 Sn at 2.99 Å", "Ga": "5 Pd (3 at 2.59, 1 at 2.76 and 1 at 3.36 Å), 3 Sc at 2.85 Å and 3 Sn at 3.15 Å", "Sn": "6 Pd at 2.99 Å, 2 Sc at 3.06 Å and 6 Ga at 3.15 Å"}, "shortest_distances_of_other_pairs_Å": {"Ga–Ga": 3.56, "Pd–Pd": 3.99}, "lowest_mixture_of_other_formulas": [{"formula": "PdGa", "space_group": "P2_13", "share_of_atoms": 0.333, "formation_energy_eV_per_atom": -0.656, "structure_is_from": "the Materials Project"}, {"formula": "ScPdGa2", "space_group": "Cmcm", "share_of_atoms": 0.333, "formation_energy_eV_per_atom": -0.793, "structure_is_by_analogy": true}, {"formula": "ScPdSn", "space_group": "P-62c", "share_of_atoms": 0.25, "formation_energy_eV_per_atom": -0.879, "structure_is_from": "the Materials Project"}, {"formula": "Sn", "share_of_atoms": 0.083}], "energy_above_that_mixture_meV_per_atom": 117}, "structure": {"cell": {"a": 4.452, "c": 6.113}, "sites": [["Sc", "1a", 0, 0, 0], ["Pd", "2d", "1/3", "2/3", 0.2494], ["Ga", "2d", "1/3", "2/3", 0.7986], ["Sn", "1b", 0, 0, 0.5]], "relaxed_in": "r²SCAN", "before_relaxation": {"source": "a calculated one from the Alexandria database", "space_group": "P-3m1", "cell": {"a": 4.5, "c": 6.133}, "sites": [["Sc", "1a", 0, 0, 0], ["Pd", "2d", "1/3", "2/3", 0.252], ["Ga", "2d", "1/3", "2/3", 0.7991], ["Sn", "1b", 0, 0, 0.5]]}}, "notes_on_the_results": {"notes": ["The formation energy is relative to hcp Sc (ferromagnetic in r²SCAN, unlike the real metal; the moments lower that metal by about 40 meV per Sc atom), fcc Pd (ferromagnetic in r²SCAN, unlike the real metal; the moments lower that metal by about 10 meV per Pd atom), α-Ga and grey Sn.", "No lower state came from starting with parallel or opposed spins."]}, "run_times": {"relaxation_and_ground_state": ["The learned potential PET-MAD, first guess at the structure, which DFT may not use (6 atoms): 12 s on 4 vCPUs (AMD EPYC).", "r²SCAN single point, 7 runs: from 7 s (6 atoms, 384 k-points, light settings) to 19 s (12 atoms, 192 k-points, spin-polarised, light settings) on 4 vCPUs, summing to 85 s.", "r²SCAN single point, 2 runs (12 atoms, 192 k-points, spin-polarised, light settings): 8 to 36 s each on 16 vCPUs.", "r²SCAN relaxation (6 atoms, 450 k-points, 6 steps): 9 s on 4 vCPUs (AMD EPYC).", "r²SCAN single point with band energies (6 atoms, 525 k-points, bands at 231 k-points): 17 s on 4 vCPUs (Intel Xeon).", "r²SCAN single point with density of states (6 atoms, 240 k-points, 1,920-point k-mesh for the density of states): 6 s on 4 vCPUs (AMD EPYC).", "r²SCAN+SOC single point with density of states (6 atoms, 240 k-points, 1,920-point k-mesh for the density of states): 16 s on 16 vCPUs (Intel Xeon).", "Together these used 25 vCPU-minutes."]}}